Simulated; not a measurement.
{"formula": "AgAl3As2Se2", "space_group": "P-4m2", "property": "point defect", "of": {"defect": "As vacancy"}, "method": {"name": "r²SCAN supercell at one k-point, searched from several starting structures in PBEsol, corrected for its size, and set against HSE06's band edges", "program": "VASP 6.6.1, with our DFT code for the band edges and the permittivity, and pydefect 0.10.1 for the correction", "known_error": "Seven anion vacancies' levels were 0.6 eV from measured ones on average; formation energies were 0.5 eV off for Schottky and Frenkel pairs, nearly all in halides, and a like calculation of neutral oxygen vacancies was 0.8 eV off."}, "notes": ["Charges from +3 to −3 were calculated, in a supercell of 64 atoms whose images lie 11.3 Å apart. There, at one mean-value k-point, away from Γ, VASP relaxed 19 defect structures with PBEsol, and then, with r²SCAN, the best at each charge that the defect held. A relaxation stops, often at its first step in the second functional, once it is predicted to gain under 4 meV more in the first or 8 meV in the second, and that gain is counted. One that runs out of steps may have up to 50 meV left. The size correction (after Kumagai and Oba) uses a static permittivity of 8.9 to 9.4 by axis.", "The remaining notes are on the crystal's structure and ground state.", "r²SCAN puts Cu's and Ag's filled d levels too high, so such a compound's gap is typically 0.6 to 1.1 eV too narrow, and can close."], "caution": "Some of these results are doubtful; see the notes after them.", "values": {"host_band_gap_eV": 2.06, "stable_charges": [1, -1, -3], "further_charges_may_be_stable": true, "transition_levels": [{"charges": "+1/-1", "above_valence_band_eV": 1.11, "below_conduction_band_eV": 0.95}, {"charges": "-1/-3", "above_valence_band_eV": 2.01, "below_conduction_band_eV": 0.06}], "formation_energy_with_fermi_level_at_valence_band_top_eV": {"+1": 3.27, "0": 4.6, "-1": 5.5, "-2": 7.6, "-3": 9.51}, "formation_energy_with_fermi_level_in_mid_gap_eV": 4.3, "growth_for_these_energies": {"favours_the_defect": "most", "chemical_potentials_from_elements_at_0_K_eV": {"As": -0.08}, "in_equilibrium_with": ["the phases into which the crystal would decompose, in its place", "elemental Ag", "solid AlAs from the Materials Project", "solid AgAlSe₂ from the Materials Project", "solid Al₂Se₃ from the Materials Project"]}, "opposite_growth": {"chemical_potentials_from_elements_at_0_K_eV": {"As": 0.0}, "in_equilibrium_with": ["the phases into which the crystal would decompose, in its place", "elemental As"], "adds_to_formation_energy_eV": 0.08}, "capture_of_a_carrier": {"charge_before": 0, "captures": "electron", "zero_phonon_line_eV": 1.17, "relaxation_energy_eV": 1.19, "mean_phonon_energy_meV": 16, "huang_rhys_factor": 74.0, "classical_barrier_to_nonradiative_capture_eV": 0.0, "emission_peak_if_radiative_eV": null, "emission_width_at_300_K_eV": null}}, "structure": {"cell": {"a": 3.989, "c": 11.963}, "sites": [["Ag", "1a", 0, 0, 0], ["Al", "1d", 0, 0, 0.5], ["Al", "2f", 0.5, 0.5, 0.2622], ["As", "2g", 0, 0.5, 0.3806], ["Se", "2g", 0, 0.5, 0.8536]], "relaxed_in": "r²SCAN", "starting_structure": "a calculated one, made by putting other elements into a structure from the Materials Project or the Crystallography Open Database and relaxing it with the learned potential PET-OMat"}, "ground_state": {"method": "r²SCAN", "program": "our DFT code", "energy_above_hull_meV_per_atom": 18, "magnetic_order": "none"}, "notes_on_the_results": {"notes": ["Aligned by the mean electrostatic potential, HSE06's valence-band top lies 0.34 eV below r²SCAN's, and its conduction-band bottom 0.08 eV above r²SCAN's, whose gap is 1.64 eV with the supercell's settings. Unless it is said below, a deep level stays put while those edges move, so its depth changes by that edge's shift.", "The level (+1/−1) takes more than one electron at once (negative U), and there the charge 0 lies 0.22 eV higher. The level (−1/−3) takes more than one electron at once, but there the charge −2 lies 0.09 eV higher, so near that a negative U isn't shown.", "At a charge of +1, its 4 nearest Al (at first 2.45 Å away) move by up to 0.7 Å outwards and 0.3 Å inwards. At a charge of −1, its 4 nearest Al (at first 2.45 Å away) move about 0.35 Å inwards. At a charge of −3, one Al atom nearby moves 1.4 Å towards the site, and then has 3 Al at 2.59 to 2.64 Å and 3 As at 2.88 to 3.02 Å.", "These energies put the crystal 18 meV per atom above its competing phases of other formulas, which is within the functional's error, so it is taken as level with them, which narrows the chemical potentials' range or fixes them.", "At a charge of 0 the defect can capture an electron from the conduction-band bottom, which frees 1.17 eV. The atoms then move, by 10.4 amu^½ Å in mass-weighted distance, and give 1.19 eV to phonons, which is more than that, so it gives off no light. Of that relaxation, 0.04 eV is the correction for the cell's size, mostly for the ions' polarisation beyond it. The motion and its forces are only those within the cell. By the forces that set off that motion, the phonons' mean energy is 16 meV, and so the Huang–Rhys factor is 74. The two states' parabolas cross 0.00 eV up, which is the classical barrier to capture without light. Any error in HSE06's gap passes into these energies. This capture is at the level (0/−1), 0.89 eV above the valence-band top and 1.17 eV below the conduction-band bottom. That isn't among the levels above, since the state at a charge of 0 misses being stable by 0.22 eV where it comes nearest. In that state, with one unpaired electron and 54% of the atoms' spin on two Al and one Se, its 4 nearest Al (at first 2.45 Å away) move by up to 0.7 Å outwards and 0.6 Å inwards. Stiff modes rule the phonons' mean energy, so the Huang–Rhys factor is a lower bound. In our tests in GaN, this method's emission peaks were 0.15 to 0.9 eV too low.", "That near the conduction-band bottom, and at so high a charge, (−1/−3) may not lie in the gap at all, given the error of the correction for the cell's size.", "With the Fermi level at the valence-band top, Se on As's site and a distant vacancy of Se together cost 2.1 eV less, so there this vacancy may turn into such a pair.", "The size correction reaches 1.8 eV, so the energy at a charge of −3 is less sure. The level (−1/−3) lies inside r²SCAN's own conduction band, and would leave the gap if it moved with that edge to HSE06's. Only the nearest neighbours are listed, so longer bonds may be left out."]}, "run_times": {"this_property": ["Our DFT code, r²SCAN single point (8 atoms, 50 k-points): 8 s on 4 vCPUs (AMD EPYC).", "Our DFT code, HSE06 single point with band energies (8 atoms, 50 k-points, bands at 2 k-points): 29 s on 16 vCPUs (AMD EPYC).", "Our DFT code, r²SCAN single point with band energies (8 atoms, 150 k-points, bands at 4 k-points): 11 s on 4 vCPUs (AMD EPYC).", "Our DFT code, r²SCAN DFPT Γ-point phonons, permittivity and Born charges with their ground state (8 atoms, 100 k-points, further k-points of its own for the field's response): 30 s on 16 vCPUs (AMD EPYC).", "pydefect, finite-size charge corrections, 22 runs: 2 to 4 s each on 4 vCPUs (AMD EPYC), summing to 62 s.", "Its runs, timed or not, include those on the perfect crystal, and any on an element, but not those behind its hull of competing phases."]}}